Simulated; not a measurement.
{"formula": "NbB", "space_group": "Cmcm", "property": "sound speeds, the Debye temperature, and rough estimates of the thermal conductivity", "method": {"name": "Christoffel's equation for sound, starting from the crystal as relaxed in rev-vdW-DF2", "program": "VASP 6.6.1", "run_in": "rev-vdW-DF2", "by_quantity": ["Debye temperature, longitudinal speed of sound, transverse speed of sound: rev-vdW-DF2, from the elastic constants"], "in_general": "The elastic constants, from strained cells in the ground state's own method, give the speeds and the Debye temperature. Cahill's model gives the conductivity of a glass, and Slack's formula a rough one for the crystal, with no scattering calculated and the anharmonicity guessed from Poisson's ratio. In our test on 51 measured crystals, with r²SCAN's elastic constants, Slack's was typically off by a factor of 2.6, either way. The ground state's own program gives the stresses. Our own scripts fit the elastic constants to them, and apply the published formulas."}, "values": {"longitudinal_sound_speed_of_a_polycrystal_in_km/s": 8.44, "shear_sound_speed_of_a_polycrystal_in_km/s": 5.17, "Debye_mean_of_the_sound_speeds_in_km/s": 5.7, "highest_sound_speed_in_any_direction_in_km/s": 8.82, "lowest_sound_speed_in_any_direction_in_km/s": 4.73, "acoustic_impedance_of_a_polycrystal_in_MRayl": 63.9, "Debye_temperature_from_the_elastic_constants_in_K": 754, "least_lattice_thermal_conductivity_at_300_K_by_Cahill's_model_in_W/(m_K)": 1.49, "lattice_thermal_conductivity_at_300_K_by_Slack's_formula_in_W/(m_K)": null}, "structure": {"cell": {"a": 3.297, "b": 8.731, "c": 3.163}, "sites": [["Nb", "4c", 0, 0.1456, 0.25], ["B", "4c", 0, 0.4414, 0.25]], "relaxed_in": "rev-vdW-DF2", "starting_structure": "a measured one from the Crystallography Open Database"}, "notes_on_the_results": {"notes": ["Sound, from the elastic constants by VASP's rev-vdW-DF2: in a polycrystal 8.44 km/s lengthwise and 5.17 in shear, from a bulk modulus of 269 GPa, a shear modulus of 202 GPa and a density of 7.56 g/cm³. Its acoustic impedance is 63.9 MRayl.", "The three waves' speeds in km/s are 8.01, 5.71 and 5.29 along a; 8.39, 5.29 and 5.01 along b; 8.40, 5.71 and 5.01 along c. Over all directions they range from 4.73 to 8.82.", "Debye temperature: 754 K, from a mean speed of 5.70 km/s, which is over the single crystal's directions and weights the slowest waves most.", "Cahill's model gives 1.49 W/(m K) at 300 K for the conductivity that its lattice would have as a glass, which is roughly the least that it could have.", "In rev-vdW-DF2 it is a metal, whose electrons carry and scatter heat, so Slack's estimate is left out."]}, "run_times": {"this_calculation": ["The learned potential PET-OMat, finite-difference Hessian to precondition DFT's relaxation, 6 runs (4 atoms): 5 s each on 4 vCPUs (AMD EPYC), summing to 30 s.", "VASP, rev-vdW-DF2 relaxation in a fixed cell for the elastic constants, 6 runs (4 atoms, 11,132 k-points): from 12 min (2 steps) to 50 min (3 steps) on 16 vCPUs, summing to 2.9 h.", "Together these used 47 vCPU-hours."]}}